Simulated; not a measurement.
{"formula": "Ba6Ru3O12Cl2", "space_group": "P-3m1", "property": "band gap", "method": {"name": "HSE06, without phonons or spin–orbit coupling", "program": "dft", "known_error": "In our one test on a magnet of a 4d or 5d metal HSE06's gap was about 2 eV wider than the measured one, and in 44 magnetic insulators of 3d metals it missed by 0.7 eV on average."}, "notes": ["Whether the gap is direct is judged in the zone of the magnetic cell, which is twice as large as the crystal's primitive cell and folds its bands.", "The remaining notes are on the crystal's structure and ground state.", "r²SCAN can choose the wrong magnetic order, or give one to a crystal that really has none."], "caution": "The crystal's structure or ground state is in some doubt; see the notes after the results.", "structure": {"cell": {"a": 5.855, "c": 14.92}, "sites": [["Ba", "2d", "1/3", "2/3", 0.0781], ["Ba", "2d", "1/3", "2/3", 0.3612], ["Ba", "2d", "1/3", "2/3", 0.7874], ["Ru", "1a", 0, 0, 0], ["Ru", "2c", 0, 0, 0.1751], ["O", "6i", 0.1551, 0.8449, 0.9191], ["O", "6i", 0.1599, 0.8401, 0.238], ["Cl", "2d", "1/3", "2/3", 0.577]], "relaxed_in": "r²SCAN", "starting_structure": "a measured one from the Crystallography Open Database"}, "values": {"band_gap_eV": 1.8, "gap_type": "indirect", "least_direct_gap_eV": 1.85}, "ground_state": {"method": "r²SCAN", "program": "dft", "energy_above_hull_meV_per_atom": 11, "band_gap_eV": 0.68, "magnetic_order": "antiferromagnetic"}, "notes_on_the_results": {"notes": ["The remaining notes are on the crystal's structure and ground state.", "In its magnetic order, a distortion shifts atoms by up to 0.04 Å, which is averaged out in the structure that is given.", "The ground state leaves out spin–orbit coupling, which is strong on Ru, and can change or remove the moments, and with them the order and any gap."]}, "run_times": {"this_property": ["HSE06 single point with band energies (46 atoms, 10 k-points, bands at 5 k-points, spin-polarised): 3.7 min on 32 vCPUs (AMD EPYC)."]}}